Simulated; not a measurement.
{"formula": "HfZr3O8", "space_group": "P1", "property": "orbital make-up of the electronic states", "method": {"name": "r²SCAN, with Löwdin's projections of the states", "program": "our DFT code", "known_error": "In our tests on 61 crystals, our DFT code and VASP agreed within 0.05 eV on a centre and 1 point on a share nine times in ten, but another choice of orbitals often changes a share by 10 to 60% of itself, and typically moves a centre by 0.1 eV, or by 0.3 for an early metal's d and 0.7 for a metal's p."}, "notes": ["Our DFT code projects the states on free atoms' orbitals, made orthogonal by Löwdin's method, and our own script averages over energy, so counts and shares are approximate.", "A shell's centre is the mean energy of the middle 80% of its filled states, over all its element's atoms, and its marks are the means around their 10% and 90% points. Its count includes its share of the bonds, so a formally empty shell has one too.", "What a shell has below the lowest energy that is counted, as in the 2s bands of N, O and F, is left out, so its count can be short.", "Energies are from the valence-band top, and states are counted down to −12 eV. A shell may have gaps between its marks, so its centre is a mean and needn't be a level. Weight in a distant band can pull a mark far out, and the centre too.", "The shares of the highest filled and the lowest empty state are means over any states that are degenerate with them. Those within 0.3 eV can differ, since a flatter band nearby can outweigh that state.", "The rest of the states lies in shells that aren't named, such as most elements' outer s, or in no orbital, as between the atoms. Most metals' empty p shells aren't projected on, so their neighbours' counts and shares take in part of that weight.", "These states are calculated without spin–orbit coupling, which would split Hf 5d.", "The remaining notes are on the crystal's structure and ground state.", "The gap in r²SCAN is typically 20 to 30% too narrow, by our tests."], "structure": {"cell": {"a": 5.062, "b": 5.088, "c": 5.276, "alpha": 89.92, "beta": 89.98, "gamma": 89.85}, "sites": [["Hf", "1a", 0, 0, 0], ["Zr", "1a", 0.0015, 0.4996, 0.5627], ["Zr", "1a", 0.534, 0.9992, 0.501], ["Zr", "1a", 0.5339, 0.4999, 0.0624], ["O", "1a", 0.1996, 0.8585, 0.6688], ["O", "1a", 0.2, 0.3551, 0.8999], ["O", "1a", 0.3337, 0.8597, 0.1672], ["O", "1a", 0.3392, 0.361, 0.4006], ["O", "1a", 0.732, 0.7508, 0.8025], ["O", "1a", 0.7329, 0.2495, 0.7626], ["O", "1a", 0.8059, 0.7519, 0.3005], ["O", "1a", 0.807, 0.2502, 0.261]], "relaxed_in": "r²SCAN", "starting_structure": "an ordered model of a disordered alloy, made by putting other elements into a structure from the Materials Project or the Crystallography Open Database and relaxing it with the learned potential PET-OMat"}, "values": {"filled_shells": {"Hf 5d": {"electrons_per_atom": 1.6, "centre_eV": -3.38, "lower_mark_eV": -4.7, "upper_mark_eV": -1.4}, "Zr 4d": {"electrons_per_atom": 1.7, "centre_eV": -3.33, "lower_mark_eV": -4.7, "upper_mark_eV": -1.3}, "O 2p": {"electrons_per_atom": 4.9, "centre_eV": -2.33, "lower_mark_eV": -4.4, "upper_mark_eV": -0.6}}, "shares_within_0.3_eV_of_the_valence_band_top_percent": {"O 2p": 96, "Zr 4d": 2, "Hf 5d": 1, "the rest": 2}, "shares_within_0.3_eV_of_the_conduction_band_bottom_percent": {"Zr 4d": 81, "O 2p": 8, "Hf 5d": 8, "the rest": 3}, "shares_of_the_highest_filled_state_percent": {"O 2p": 98, "the rest": 1}, "shares_of_the_lowest_empty_state_percent": {"Zr 4d": 84, "O 2p": 7, "Hf 5d": 5, "the rest": 5}}, "ground_state": {"method": "r²SCAN", "program": "our DFT code", "energy_above_hull_meV_per_atom": 18, "magnetic_order": "none"}, "run_times": {"this_property": ["Our DFT code, r²SCAN single point with density of states (12 atoms, 5×5×5 k-mesh, 11×11×11 k-mesh for the density of states): 49 s on 16 vCPUs (AMD EPYC)."]}}